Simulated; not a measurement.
{"formula": "Ti5TaPt2", "space_group": "P-4m2", "property": "orbital make-up of the electronic states", "method": {"name": "r²SCAN, with Löwdin's projections of the states", "program": "our DFT code", "known_error": "In our tests on 61 crystals, our DFT code and VASP agreed within 0.05 eV on a centre and 1 point on a share nine times in ten, but another choice of orbitals often changes a share by 10 to 60% of itself, and typically moves a centre by 0.1 eV, or by 0.3 for an early metal's d and 0.7 for a metal's p."}, "notes": ["Our DFT code projects the states on free atoms' orbitals, made orthogonal by Löwdin's method, and our own script averages over energy, so counts and shares are approximate.", "A shell's centre is the mean energy of the middle 80% of its filled states, over all its element's atoms, and its marks are the means around their 10% and 90% points. Its count includes its share of the bonds, so a formally empty shell has one too.", "Energies are from the Fermi level, and states are counted down to −12 eV, or −17 for Ti 3d and Ta 5d. A shell may have gaps between its marks, so its centre is a mean and needn't be a level. Weight in a distant band can pull a mark far out, and the centre too.", "Densities of states are of both spins, and are converged to about 5%, except beside narrow peaks and in dips. Those at the Fermi level are averaged over about 0.1 eV, so beside a steep edge they take in its tail.", "The rest of the states lies in shells that aren't named, such as most elements' outer s, or in no orbital, as between the atoms. Most metals' empty p shells aren't projected on, so their neighbours' counts and shares take in part of that weight.", "These states are calculated without spin–orbit coupling, which would split Pt 5d and Ta 5d."], "caution": "The crystal's structure or ground state is in some doubt; see the notes after the results.", "values": {"filled_shells": {"Ti 3d": {"electrons_per_atom": 2.9, "centre_eV": -1.48, "lower_mark_eV": -4.5, "upper_mark_eV": -0.3}, "Ta 5d": {"electrons_per_atom": 4.2, "centre_eV": -2.01, "lower_mark_eV": -4.8, "upper_mark_eV": -0.5}, "Pt 5d": {"electrons_per_atom": 8.8, "centre_eV": -4.23, "lower_mark_eV": -4.8, "upper_mark_eV": -2.8}}, "states_at_the_fermi_level_per_eV_per_atom": 0.72, "mean_states_per_eV_per_atom_in_ranges_from_the_fermi_level": {"−1.5 to 0 eV": 1.28, "−0.3 to 0 eV": 0.76, "0 to 0.3 eV": 0.7, "0 to 1.5 eV": 1.02}, "shares_at_the_fermi_level_percent": {"Ti 3d": 68, "Ta 5d": 12, "Pt 5d": 7, "the rest": 13}, "states_at_the_fermi_level_per_eV_per_atom_of_its_element": {"Ti 3d": 0.78, "Ta 5d": 0.69, "Pt 5d": 0.2}}, "structure": {"cell": {"a": 5.062, "c": 5.031}, "sites": [["Ti", "1a", 0, 0, 0], ["Ti", "4k", 0.2495, 0.5, 0.2464], ["Ta", "1d", 0, 0, 0.5], ["Pt", "2g", 0, 0.5, 0.7479]], "relaxed_in": "r²SCAN", "starting_structure": "a calculated one from the Open Quantum Materials Database"}, "ground_state": {"method": "r²SCAN", "program": "our DFT code", "energy_above_hull_meV_per_atom": 0, "magnetic_order": "antiferromagnetic"}, "notes_on_the_results": {"notes": ["Within 1.5 eV of the Fermi level the density of states, per eV and atom and averaged over about 0.1 eV, is highest (1.79) at −1.10 eV. It stays above half of that from −1.43 to −0.28 eV. Within 1.5 eV of the Fermi level it is lowest (0.59) at +0.35 eV.", "The remaining notes are on the crystal's structure and ground state.", "DFT often gives a metal weak moments that the real one lacks, so this one's may not be real."]}, "run_times": {"this_property": ["Our DFT code, r²SCAN single point with density of states, 2 runs (8 atoms, 7×7×7 k-mesh, 13×13×13 k-mesh for the density of states, spin-polarised): 84 to 87 s each on 16 vCPUs (AMD EPYC)."]}}